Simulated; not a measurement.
{"formula": "C3H4N4", "space_group": "P-1", "property": "Bader charges", "method": {"name": "r²SCAN+rVV10, with Bader's analysis of the density", "program": "our DFT code", "known_error": "In our tests on over 100 crystals, our DFT code's and VASP's mean charges of an element differed by 0.01 e in the median, and by about 0.3 e at most, in perchlorates, where our DFT code's match a calculation with all the electrons."}, "notes": ["Sites are numbered by element in the order of the structure's list, and are given only where an element's atoms differ by 0.05 e or more.", "A Bader charge is not an oxidation state: in a salt it's usually smaller, and in an alloy it also counts how the atoms share the space.", "Our own script averages the atoms' charges, and gives any maximum of the density on a bond between two like atoms of a non-metal or metalloid to those atoms.", "The remaining notes are on the crystal's structure and ground state.", "In a crystal of molecules, the gap in r²SCAN+rVV10 was typically 35 to 45% narrower than by G₀W₀ in our tests."], "structure": {"cell": {"a": 5.042, "b": 6.057, "c": 6.766, "alpha": 85.29, "beta": 79.27, "gamma": 78.75}, "sites": [["C", "2i", 0.1083, 0.4871, 0.2024], ["C", "2i", 0.1925, 0.1226, 0.6876], ["C", "2i", 0.2929, 0.3228, 0.6353], ["H", "2i", 0.1941, 0.1479, 0.1654], ["H", "2i", 0.3088, 0.9577, 0.6475], ["H", "2i", 0.4522, 0.3021, 0.0473], ["H", "2i", 0.4967, 0.3212, 0.5471], ["N", "2i", 0.0583, 0.8721, 0.2083], ["N", "2i", 0.1441, 0.52, 0.687], ["N", "2i", 0.2115, 0.6792, 0.1495], ["N", "2i", 0.2704, 0.2948, 0.1427]], "relaxed_in": "r²SCAN+rVV10", "starting_structure": "a measured one from the Crystallography Open Database"}, "values": {"mean_charges_e": {"C": 0.92, "H": 0.3, "N": -0.99}, "charges_of_unlike_sites_e": {"C1": 1.6, "C2": 0.54, "C3": 0.62, "H1": 0.51, "H2": 0.09, "H3": 0.5, "H4": 0.1, "N1": -0.7, "N2": -1.26, "N3": -0.65, "N4": -1.35}, "mean_basin_volumes_Å3": {"C": 8.0, "H": 4.2, "N": 14.7}}, "ground_state": {"method": "r²SCAN+rVV10", "program": "our DFT code", "energy_above_hull_meV_per_atom": 246, "magnetic_order": "none"}, "notes_on_the_results": {"notes": ["The remaining notes are on the crystal's structure and ground state.", "Its volume ends 8% smaller than in the measured structure from which it began. The calculation leaves out thermal and zero-point expansion."]}, "run_times": {"this_property": ["Our DFT code, r²SCAN+rVV10 single point with Bader charges (22 atoms, 210 k-points): 14 s on 16 vCPUs (AMD EPYC)."]}}